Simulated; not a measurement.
{"formula": "Zn3InAlO6", "space_group": "R3m", "property": "lattice thermal conductivity", "of": {"temperature_K": 600}, "method": {"name": "the phonons' Boltzmann equation with three-phonon, four-phonon and isotope scattering, and wave-like tunnelling between branches, on forces from r²SCAN", "program": "The DFT code, phono3py 4.13 and FourPhonon 1.3, with our own scripts for the force constants", "known_error": "In our test of r²SCAN near 300 K on 44 crystals that are bonded in three dimensions, it lay typically 13% above single crystals' measured values and 50% above polycrystals', and one in ten was off by a factor of 2."}, "notes": ["The crystal is taken as perfectly ordered, and any mixing of its elements on one kind of site, as in a solid solution, would usually lower the conductivity, and greatly if their masses differ widely.", "The conductivity is a mean over directions, for the perfect lattice as it is at 0 K, whether or not that survives to this temperature.", "The force constants were fitted to the forces in 128 randomly displaced supercells, with Born charges found by perturbation theory with r²SCAN.", "The strongest bonds set the cubic forces' share, which says little of a loosely held atom.", "The carriers' medians are weighted by the heat that each mode carries, and that of the free path needn't be the product of the other two. These medians follow whichever modes still carry the heat, so more scattering can raise them.", "The carriers' speed along a direction is only its part that way, and the figures that name no direction are of the mean.", "Branches are counted from the lowest at each wavevector.", "The phonons' mesh has 867 wavevectors, and a listed mode's share of the heat is that of all its equivalent wavevectors together. The modes nearest Γ also stand for the longer waves that the mesh misses, so their shares, and those of the lowest frequencies, depend on the mesh.", "Tunnelling between branches is in the conductivity, and is left out of the shares of the heat and of the medians.", "The grains' walls are taken to scatter every phonon. The values by axis within one grain have the bulk crystal's tunnelling.", "An element's sites are numbered in the order in which the structure lists them.", "Wavevectors q are in the reciprocal axes of the conventional cell.", "The remaining notes are on the crystal's structure and ground state.", "The gap of an oxide of Zn, Cd, In or tetravalent Sn in r²SCAN is often half the real one."], "structure": {"cell": {"a": 3.249, "c": 41.285}, "sites": [["Zn", "3a", 0, 0, 0], ["Zn", "3a", 0, 0, 0.1222], ["Zn", "3a", 0, 0, 0.5184], ["In", "3a", 0, 0, 0.2592], ["Al", "3a", 0, 0, 0.3944], ["O", "3a", 0, 0, 0.0612], ["O", "3a", 0, 0, 0.1699], ["O", "3a", 0, 0, 0.349], ["O", "3a", 0, 0, 0.44], ["O", "3a", 0, 0, 0.5659], ["O", "3a", 0, 0, 0.9527]], "relaxed_in": "r²SCAN", "starting_structure": "a calculated one, made by putting other elements into a structure from the Materials Project or the Crystallography Open Database and relaxing it with the learned potential PET-OMat"}, "values": {"conductivity_W_per_m_K": 11, "conductivity_by_axis_W_per_m_K": {"a": 13, "b": 13, "c": 6.4}, "isotopically_pure_conductivity_W_per_m_K": 11, "conductivity_in_100_nm_grains_W_per_m_K": 7.0, "conductivity_by_axis_within_one_100_nm_grain_W_per_m_K": {"a": 8.8, "b": 8.8, "c": 3.4}, "frequency_below_which_heat_is_carried_in_100_nm_grains_cm-1": {"50%": 99, "90%": 276}, "percent_of_heat_by_the_lowest_three_branches_in_100_nm_grains": 41, "lattice_thermal_diffusivity_mm2_per_s": 3.3, "isochoric_heat_capacity_MJ_per_m3_K": 3.36, "heat_carriers": {"median_free_path_nm": 48, "median_speed_km_per_s": 2.9, "median_lifetime_ps": 15, "percent_of_heat_capacity_that_carries_half_the_heat": 0.98}, "heat_carriers_along_the_best_direction": {"median_speed_km_per_s": 2.4, "median_lifetime_ps": 12, "percent_of_heat_capacity_that_carries_half_the_heat": 0.92}, "heat_carriers_along_the_worst_direction": {"median_speed_km_per_s": 2.6, "median_lifetime_ps": 23, "percent_of_heat_capacity_that_carries_half_the_heat": 0.14}, "frequency_below_which_heat_is_carried_cm-1": {"50%": 72, "90%": 190}, "percent_of_heat_by_frequency_cm-1": {"0 to 50": 32, "50 to 100": 34, "100 to 150": 18, "150 to 200": 6, "200 to 250": 2, "250 to 300": 2, "300 to 350": 2, "over 350": 4}, "percent_of_heat_by_branch": {"1": 17, "2": 21, "3": 15, "4": 8, "5": 10, "6": 5, "7 to 33": 23}, "modes_that_carry_the_most_heat": [{"branch": 3, "at": "q = (1/17, 0, 0)", "equivalent_wavevectors": 6, "frequency_cm-1": 46, "speed_km_per_s": 6.5, "lifetime_ps": 53, "percent_of_heat": 7.7}, {"branch": 2, "at": "q = (1/17, 0, 0)", "equivalent_wavevectors": 6, "frequency_cm-1": 21, "speed_km_per_s": 3.0, "lifetime_ps": 110, "percent_of_heat": 3.4}, {"branch": 1, "at": "q = (1/17, 0, 0)", "equivalent_wavevectors": 6, "frequency_cm-1": 19, "speed_km_per_s": 3.0, "lifetime_ps": 100, "percent_of_heat": 3.2}, {"branch": 5, "at": "q = (0, 1/17, 1)", "equivalent_wavevectors": 6, "frequency_cm-1": 68, "speed_km_per_s": 5.9, "lifetime_ps": 20, "percent_of_heat": 2.4}, {"branch": 5, "at": "q = (1/17, 0, 1)", "equivalent_wavevectors": 6, "frequency_cm-1": 68, "speed_km_per_s": 5.7, "lifetime_ps": 19, "percent_of_heat": 2.3}, {"branch": 1, "at": "q = (1/17, 0, 1)", "equivalent_wavevectors": 6, "frequency_cm-1": 33, "speed_km_per_s": 2.9, "lifetime_ps": 63, "percent_of_heat": 1.9}, {"branch": 6, "at": "q = (1/17, 1/17, 1)", "equivalent_wavevectors": 12, "frequency_cm-1": 90, "speed_km_per_s": 5.4, "lifetime_ps": 12, "percent_of_heat": 1.9}, {"branch": 5, "at": "q = (0, 0, 1)", "equivalent_wavevectors": 2, "frequency_cm-1": 56, "speed_km_per_s": 6.7, "lifetime_ps": 27, "percent_of_heat": 1.9}], "heat_capacity_weighted_anharmonic_linewidth_percent_of_frequency": 2.4, "cubic_forces_at_classical_thermal_displacements_percent_of_harmonic": 25, "four_phonon_percent_of_heat_carrying_phonons_scattering": 14, "tunnelling_percent_of_conductivity": 4}, "ground_state": {"method": "r²SCAN", "program": "dft", "energy_above_hull_meV_per_atom": 33, "magnetic_order": "none"}, "notes_on_the_results": {"notes": ["The conductivity would be 16% higher without four-phonon scattering, and 1% lower in the relaxation-time approximation.", "Our own correction for the longest sound waves, which phono3py's mesh samples poorly, gives 12% of the conductivity.", "Tunnelling isn't calculated again for the mean values without four-phonon scattering, with one isotope of each element and in grains, but is held at 0.40 W/(m K).", "By the fitted force constants, the lowest optical mode at Γ is 55 cm⁻¹, moving the atoms mostly perpendicular to c, with 46% of its kinetic energy on In, 29% on Zn (16% on Zn2 and 12% on Zn1) and 20% on O; and the lowest mode of the waves that double the cell, at q = (0, 0, 3/2), is 32 cm⁻¹, moving the atoms mostly perpendicular to c, with 54% of its kinetic energy on Zn (27% on Zn1 and 23% on Zn2), 22% on O, 13% on In and 10% on Al. Under 40 cm⁻¹ the fit can be off by tens of cm⁻¹, and can hide a weak instability.", "A separate calculation of its harmonic spectrum, by frozen waves, found no imaginary mode at its own wavevectors."]}, "run_times": {"this_property": ["Drawing of randomly displaced supercells: 3 s on 4 vCPUs (AMD EPYC).", "r²SCAN single point, 102 runs: from 9 s (33 atoms, 18 k-points) to 1.9 min (55 atoms, 20 k-points) on 4 vCPUs, summing to 58 min.", "r²SCAN single point, 30 runs: from 8 s (44 atoms, 15 k-points) to 24 s (55 atoms, 24 k-points) on 16 vCPUs, summing to 5.4 min.", "r²SCAN DFPT permittivity and Born charges with their ground state (11 atoms, 169 k-points, further k-points of its own for the field's response): 70 s on 4 vCPUs (Intel Xeon 6975P-C).", "phono3py and FourPhonon, phonon Boltzmann transport with three-phonon scattering and randomly sampled four-phonon processes, after a fit of force constants to given forces (11 atoms, 867 three-phonon q-points): 3.3 min on 16 vCPUs (Intel Xeon).", "Together these used 6.2 vCPU-hours."]}}